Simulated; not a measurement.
{"formula": "K2NiCl4", "space_group": "I4/mmm", "property": "magnetic ground state among collinear orders", "method": {"name": "r²SCAN+U+rVV10 (U = 2.4 eV on Ni)", "program": "dft", "known_error": "On oxides and halides with a U in our tests, it told rightly whether a magnet has a net moment or is an antiferromagnet in 158 of 184, missed measured ordered moments by 0.3 μB on average, and gave an order to 10 of 11 that really have none. Its competing phases and elements may have used any of our builds. Put on one zero, their energies agreed within 0.13 meV per atom in nine of ten, but about one magnetic run in fifty ended in another state."}, "notes": ["The moments are spins alone, and a site's is that within a sphere whose radius is about 0.4 of its atom's shortest bond.", "A label such as Cl2 counts that element's sites, in the structure's order.", "In our tests on five chlorides and bromides, the gap in r²SCAN with a U was up to 1.5 eV too narrow."], "caution": "Some of these results are doubtful; see the notes after them.", "values": {"magnetic_order": "antiferromagnetic", "kind_of_order_is_decided_in_this_method": true, "net_moment_μB_per_formula_unit": 0.0, "site_moments_μB": {"Ni": [1.64, -1.64], "Cl2": [0.04, -0.04]}, "list_of_orders": [{"order": "the ground state's order (spins opposed in all of the Ni–Ni pairs at 4.81 Å and half at 8.36 Å)", "energy_meV_per_magnetic_atom": -106}, {"order": "spins opposed in half of the Ni–Ni pairs at 4.81 Å and half at 8.36 Å", "energy_meV_per_magnetic_atom": -56}, {"order": "spins opposed in none of the Ni–Ni pairs at 4.81 Å and all at 8.36 Å", "energy_meV_per_magnetic_atom": -0.1}, {"order": "parallel spins", "energy_meV_per_magnetic_atom": 0}]}, "structure": {"cell": {"a": 4.786, "c": 15.283}, "sites": [["K", "4e", 0, 0, 0.3591], ["Ni", "2a", 0, 0, 0], ["Cl", "4c", 0, 0.5, 0], ["Cl", "4e", 0, 0, 0.1577]], "relaxed_in": "r²SCAN+U+rVV10 (U = 2.4 eV on Ni)", "starting_structure": "a calculated one from the Alexandria database"}, "ground_state": {"method": "r²SCAN+U+rVV10", "program": "dft", "energy_above_hull_meV_per_atom": 10}, "notes_on_the_results": {"notes": ["By their coarse meshes of k-points, the list's energies can be several meV off.", "Spins are opposed in all of the Ni–Ni pairs at 4.79 Å and in none at 6.77 Å. The spins form alternating (110) layers, 3.4 Å apart. The pairs that Cl bridges at over 140° are Ni–Cl–Ni at 4.79 Å (180°), all opposed.", "This is the lowest state found from five collinear starts. The list's distances and energies, per Ni, are from rougher runs with fewer k-points, on the structure relaxed from parallel spins. With the two compared states relaxed and with the full k-points, this state lies 108 meV per Ni below parallel spins. The list leaves out the state without moments, which lies at +1668."]}}